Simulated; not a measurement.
{"formula": "RbTlNpBr6", "space_group": "P-31c", "property": "relaxed structure and formation energy", "method": {"name": "r²SCAN+U (U = 1 eV on Np)", "program": "dft", "known_error": "On 18 oxides and halides of Np and Pu in our tests, each left out of the fit of its elements' energies, it missed measured formation enthalpies by 0.04 eV per atom on average, but, partly against estimated enthalpies, it put some halides 0.05 to 0.27 too low."}, "notes": ["A learned potential took the relaxation's first steps, and DFT finished it. No distortion of lower symmetry was looked for, except any that an order of spins or orbitals brings, so the crystal may be unstable against one.", "The values with spin–orbit coupling rest on a further run, with no atom moved and the spins started along c. All the others leave it out.", "The hull is built from a list of measured and predicted phases of these elements, in the same method. Most of those were relaxed by a learned potential and then loosely by DFT, which in a few left the potential's cell as it was.", "The energies of the metals with a U, and of O₂, F₂ and Cl₂, each have a shift that is fitted to measured formation enthalpies.", "In our tests on halides, partly against estimated enthalpies, the method favoured trivalent Np too much, by up to 0.25 eV per atom, which bears on the energy above the hull.", "The formation energy is relative to bcc Rb, hcp Tl, Np's fitted energy and solid Br₂.", "Our list of phases has no other structure of this formula, so none was compared.", "The moments on neptunium are the spins alone, without the orbital moment, which opposes the spin and is usually as large or larger. The real moments on neptunium, and their order, may be quite different, or they may vanish.", "Neptunium has no stable isotope, so this crystal is radioactive.", "The formation energy isn't corrected for spin–orbit coupling.", "In our tests on NpO₂ and PuO₂, the gap in r²SCAN+U was 0.9 to 1.4 eV too narrow (against the measured gaps in McCleskey et al., J. Appl. Phys. 113, 013515, 2013).", "r²SCAN+U can choose the wrong magnetic order, or give one to a crystal that really has none."], "caution": "Some of these results are doubtful; see the notes after them.", "values": {"formation_energy_eV_per_atom": -1.591, "energy_above_hull_meV_per_atom": 38, "band_gap_eV": 1.88, "gap_is_direct": false, "least_direct_gap_eV": 1.93, "density_g_per_cm3": 4.52, "volume_Å3_per_atom": 41.12, "magnetic_order": "ferromagnetic", "kind_of_order_is_decided_in_this_method": false, "net_moment_μB_per_formula_unit": 3.0, "band_gap_with_spin_orbit_eV": 1.78, "dimensions_of_bonding": 3, "is_polar": false, "nearest_neighbours_Å": {"Np–Br": 2.78, "Tl–Br": 3.35, "Rb–Br": 3.44}, "neighbours": {"Rb": "6 Br at 3.44 Å [RbBr₆ octahedron, angles 70 to 100°]", "Tl": "6 Br at 3.35 Å [TlBr₆ octahedron, angles 80 to 100°]", "Np": "6 Br at 2.78 Å [NpBr₆ octahedron]", "Br": "1 Np at 2.78 Å, 1 Tl at 3.35 Å and 1 Rb at 3.44 Å"}, "lowest_mixture_of_other_formulas": [{"formula": "Rb2NpBr6", "space_group": "P4/mnc", "share_of_atoms": 0.5, "formation_energy_eV_per_atom": -1.866, "structure_is_by_analogy": true}, {"formula": "Tl2NpBr6", "space_group": "P2_1/c", "share_of_atoms": 0.5, "formation_energy_eV_per_atom": -1.392, "structure_is_from": "Alexandria"}], "energy_above_that_mixture_meV_per_atom": 38}, "structure": {"cell": {"a": 8.243, "c": 12.578}, "sites": [["Rb", "2c", "1/3", "2/3", 0.25], ["Tl", "2b", 0, 0, 0], ["Np", "2d", "2/3", "1/3", 0.25], ["Br", "12i", 0.061, 0.3875, 0.6231]], "relaxed_in": "r²SCAN+U (U = 1 eV on Np)", "before_relaxation": {"source": "a calculated one from the Alexandria database", "space_group": "P-31c", "cell": {"a": 8.288, "c": 12.888}, "sites": [["Rb", "2c", "1/3", "2/3", 0.25], ["Tl", "2b", 0, 0, 0], ["Np", "2d", "2/3", "1/3", 0.25], ["Br", "12i", 0.063, 0.3884, 0.6255]]}}, "notes_on_the_results": {"notes": ["Through its 6 Br, Tl shares corners with 6 Np. Through its 6 Br, Np shares corners with 6 Tl. That count leaves out Rb.", "The magnetic order is undecided, since the lowest states are too close to rank with confidence. The spins lie 7.9 Å or more apart and hardly couple, so they would be paramagnetic at all but the lowest temperatures.", "The gap depends on the order: in r²SCAN+U and on the same k-points, another state, with opposed spins and no net moment, has a gap that is 0.05 eV wider.", "Occupations of the f shells' natural orbitals, out of 1 for each spin, with U = 1 eV on Np: Np, majority 1.00 × 3, 0.17, 0.16 × 2, 0.00 and minority 0.10, 0.09 × 2, 0.03 × 3, 0.00. These 5f orbitals are found without spin–orbit coupling, which would mix them, so the real states are combinations of them.", "The electrons with a U may settle in several states, and this is the lowest that a search found in this cell.", "The band gap runs from the top of the valence bands at Γ in the minority spin to the bottom of the conduction bands at a point near k = (0.32, 0.32, 0.46) in the other. The least direct gap within one spin lies at a point near k = (0.65, −0.32, 0.25). Here k is in the reciprocal axes of the conventional cell."]}, "run_times": {"relaxation_and_ground_state": ["The learned potential PET-OMat, first guess at the structure, which DFT may not use (18 atoms): 10 s on 4 vCPUs (Intel Xeon).", "r²SCAN+U single point, 8 runs (18 atoms): from 31 s (12 k-points, spin-polarised, light settings) to 2.5 min (18 k-points, spin-polarised) on 4 vCPUs (Intel Xeon), summing to 9.6 min.", "r²SCAN+U single point, 3 runs (36 atoms, spin-polarised, light settings): from 24 s (6 k-points) to 87 s (16 k-points) on 16 vCPUs (Intel Xeon), summing to 3.0 min.", "r²SCAN+U search for the lowest filling of the orbitals, 2 runs (18 atoms, 3 k-points, spin-polarised, light settings): 31 to 33 s each on 4 vCPUs (Intel Xeon).", "r²SCAN+U relaxation, 3 runs (18 atoms, spin-polarised): from 52 s to 2.2 min (both of those: 75 k-points, 2 steps) on 16 vCPUs (Intel Xeon), summing to 5.2 min.", "r²SCAN+U single point with band energies, 5 runs (18 atoms, spin-polarised): from 43 s (75 k-points, bands at 11 k-points) to 63 s (75 k-points, bands at 34 k-points) on 16 vCPUs (Intel Xeon), summing to 4.3 min.", "r²SCAN+U+SOC single point with band energies (18 atoms, 12 k-points, bands at 13 k-points): 3.3 min on 16 vCPUs (Intel Xeon).", "Together these used 4.9 vCPU-hours."]}}